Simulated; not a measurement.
{"formula": "Fe8Sn", "space_group": "I4/mmm", "property": "magnetocrystalline anisotropy and orbital moments", "method": {"name": "r²SCAN with spin–orbit coupling, in the projected form, by second variation, summed by tetrahedra, without the spins' canting", "program": "dft", "known_error": "On 20 ferromagnetic metals in our tests, given their measured structures and orders, it had the measured easy direction for 16 and the anisotropy constant within a factor of two for 10, but another order can reverse its sign. r²SCAN has no unique form for spins that can tilt. On 60 random magnets with small cells, in the DFT code but with smearing, older PAW data and coarser k-meshes, the spin–orbit part in its multicollinear form, which we trust less, differed from the projected form's by a median of 21%, and had the other sign for 6."}, "notes": ["The anisotropy is for 0 K, and includes the dipolar energy. We haven't tested the orbital moments against measurements.", "An element's sites are numbered as they come in the structure.", "The remaining notes are on the crystal's structure and ground state.", "r²SCAN puts the magnetic metals Cr, Fe and Co too low in energy beside many of their compounds, so one that has been made can seem unstable, most of all where that element is among its competing phases. r²SCAN puts grey tin, the reference for Sn, about 0.1 eV per atom too far below white tin, the metal (against the real difference in Mehl et al., arXiv:2010.07168). So a metal's formation energy can be about 0.1 eV too high for each Sn atom, as our fit to measured intermetallics also finds, with a wide scatter. That changes its energy above the hull only where elemental Sn is a competing phase.", "r²SCAN can give a metal moments that are too large, or that the real one lacks, and can choose the wrong order."], "structure": {"cell": {"a": 7.545, "c": 4.09}, "sites": [["Fe", "8h", 0.3298, 0.3298, 0], ["Fe", "8i", 0.3426, 0, 0], ["Sn", "2a", 0, 0, 0]], "relaxed_in": "r²SCAN", "starting_structure": "a calculated one from the Alexandria database"}, "values": {"anisotropy_constant_MJ_per_m3": -0.63, "anisotropy_energy_meV_per_magnetic_atom": -0.057, "easy_plane_at_right_angles_to": "c", "direction_is_clear_of_the_k_point_error": true, "field_that_turns_it_out_of_the_plane_T": 0.73, "spin_magnetisation_T": 2.16, "orbital_moments_μB": {"spins along c": {"Fe1": 0.053, "Fe2": 0.054, "Sn": 0.004}, "spins along a": {"Fe1": 0.062, "Fe2": 0.057, "Sn": 0.005}}}, "ground_state": {"method": "r²SCAN", "program": "dft", "energy_above_hull_meV_per_atom": 125, "magnetic_order": "ferromagnetic"}, "notes_on_the_results": {"notes": ["Spin–orbit coupling is added to the collinear state by second variation. In r²SCAN the spin moments within atomic spheres are Fe1 2.79, Fe2 2.83, Sn −0.08 μB.", "The spins lie in the plane at right angles to c. Along c they cost 0.057 meV per magnetic atom more, so K = −0.63 MJ/m³, to within about 0.05 from the k-points and how they are summed.", "In meV per magnetic atom, the energy along a less that along c is made of −0.053 from spin–orbit coupling in second variation with smearing, −0.002 from removing the smearing and −0.003 from the dipolar fields between the atoms (without a sample's shape). Half the change in each element's spin–orbit energy is Fe −0.054, Sn +0.001. That splits what two elements cause together equally between them, and would add up to the first part if second order were exact.", "Orbital moments are means over a site's atoms, projected on orthogonalised (Löwdin) atomic orbitals, in second variation, and positive where parallel to the atom's spin.", "As a magnet it has no easy axis, and so no magnetic hardness.", "The dipolar part is summed over the spin density of the run without spin–orbit coupling. It leaves out each atom's field on itself, taking an atom to be all the points that lie nearest to it.", "In its projected form, r²SCAN sees the spin density only along the direction that is being tested, so a tilt of the spins away from that direction has no exchange field. Symmetry lets the spins cant when they lie along some of these directions. The projected form leaves out the energy of that canting, which can exceed the whole anisotropy, and reverse its sign.", "The finest k-mesh has 2,880 points. The directions' energies are summed on it by tetrahedra, which have no smearing but converge more slowly with the k-mesh. The density, the spin and orbital moments and the elements' shares have a Gaussian smearing of 0.1 eV. The PAW data and the cutoff, of 561 eV, are the defaults of the DFT code."]}, "run_times": {"this_property": ["r²SCAN single point (9 atoms, 360 k-points, spin-polarised): 19 s on 4 vCPUs (Intel Xeon).", "NumPy and SciPy, dipolar sum over the spin density: 4 s on 4 vCPUs (Intel Xeon).", "r²SCAN single point with force-theorem magnetic anisotropy, continued from the converged state (9 atoms, 360 k-points, 2,880-point k-mesh for the non-self-consistent bands, spin-polarised): 2.4 min on 4 vCPUs (Intel Xeon).", "Together these used 11 vCPU-minutes."]}}